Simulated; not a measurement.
{"material": "amorphous SiO₂/largely crystalline HfO₂ with an oxide layer of 50% Ba and 50% Po", "family": "dipole layers between amorphous silica and largely crystalline hafnia", "design": {"dopant": "Ba", "codopant": "Po", "share": 50}, "added_cations_1e14_per_cm2": {"Ba": 3.63, "Po": 3.63}, "method": "Learned potentials made this structure. NEP89 quenched the two films, and PET-MAD relaxed them, and then, with every mass set to 25 u, melted the middle of the stack at 5000 K, held it at 3200 K for 4.5 ps, cooled it to 1400 K in 9 ps and then to 100 K, and relaxed it. r²SCAN at 500 eV (PAW, Γ point, dipole correction) then relaxed it for up to 12 steps, towards 0.12 eV/Å. Atoms tagged 0 stayed where the potentials put them, and those tagged 2 moved as one body. The undoped stacks' and crystalline oxides' values were calculated beforehand in the DFT code, with the same PAW files. A threshold shift is the vacuum step of a blank, which is the same stack with a layer of HfO₂, less this stack's.", "check_against_measurements": "This method missed its check: for six elements, differences between mean shifts were 0.32 V off, where 0.25 was allowed and predicting no change gives 0.44. That supports a large change's direction, and not its size. The other quantities are unchecked. No measured shift was compared for Ba. No measured shift was compared for Po.", "limits": "There is no silicon channel, gate metal or fixed charge, and the layer was put at the interface by hand. The potentials have no explicit long-range electrostatics. PET-MAD's energies favour large dipoles more than r²SCAN's do, so it probably exaggerates differences between layers. The slab's free faces can set its gap. The melt's height is fixed by an assumed volume for each oxide, which the added thickness mostly repeats.", "note": "This is one small glass. Its step scatters from glass to glass by 0.6 to 1.2 V, depending on the layer, so only the mean of many is a prediction. A state's shares are as the DFT code divides it among the atoms, and another division would give other shares.", "zero_of_the_shifts": "The blank only adds HfO₂ to HfO₂, which should shift nothing, yet its vacuum step lies 0.26 ± 0.05 V from that of the stack with no layer, for an unknown cause. So the zero of these shifts is unsure by about that much, and those from the blank were mostly more negative than the measured ones.", "threshold_shift_of_all_cells_V": {"mean": -1.152, "standard_error": 0.073, "cells": 127, "mean_from_the_stack_with_no_layer": -0.888}, "r2SCAN": {"vacuum_step_hafnia_less_silica_eV": 1.849, "slab_gap_eV": 2.571, "highest_filled_state_shares": {"Si": 0.0, "O": 0.96, "Hf": 0.04, "Po": 0.0, "Ba": 0.0}, "lowest_empty_state_shares": {"Si": 0.04, "O": 0.52, "Hf": 0.0, "Po": 0.43, "Ba": 0.01}, "threshold_shift_V": -2.246, "largest_force_left_eV_per_angstrom": 0.629, "dopants": {"Ba": {"effective_coordination_number": 5.72, "oxygen_bond_angstrom": 2.748, "share_of_its_oxygens_on_Si": 0.48, "share_of_its_oxygens_on_Hf": 0.57}, "Po": {"effective_coordination_number": 3.75, "oxygen_bond_angstrom": 2.09, "share_of_its_oxygens_on_Si": 0.53, "share_of_its_oxygens_on_Hf": 0.4}}, "Si_O_Si_bridges": 41, "oxygens_on_one_Si": 14, "O_O_bonds": 0}, "structure_from_the_learned_potentials": {"cell_angstrom": [10.5, 10.5, 31.0], "elements": "Si O O Si Si Si Si O O Si Si O Si O O O O O O Si O O Si O O O O Si O Si O Si O O O O O O Si O O O Si O Si O Si Si O Si O Si Si O O Si O O O O O O O Si O Si O O O O O O O O O O Hf O O O O O O Hf Hf O Hf Hf Hf Hf O Hf O O Hf Hf Hf O O O O O O Hf Hf O O O O O O O Hf O O Hf O O O O O Hf O Hf O O O O O O O Hf O Hf O Hf Hf O O O Hf O Hf Hf O Po O Ba O O Po Ba O O O O O Po Ba Ba O O O Po", "tags": "11100111110010101000110110011010100010101011100001110010100110110111010111121121121111111211121121112122112111212211122121112212122112112111221111111111111111111111", "positions_angstrom": [[6.126, 1.022, 14.824], [4.36, 4.27, 10.954], [2.22, 8.499, 13.269], [3.596, 3.694, 6.797], [5.059, 10.08, 8.617], [5.405, 4.495, 16.974], [3.73, 5.66, 11.504], [8.081, 0.491, 11.714], [0.564, 1.275, 14.638], [1.458, 9.044, 12.008], [6.963, 6.134, 8.384], [6.933, 4.547, 8.675], [9.746, 0.606, 11.47], [4.485, 0.013, 5.406], [7.375, 1.004, 15.88], [4.47, 0.942, 7.92], [2.459, 10.018, 11.102], [0.477, 1.61, 8.064], [4.698, 9.013, 7.469], [1.615, 8.083, 7.256], [8.385, 5.945, 11.549], [10.39, 5.923, 9.477], [4.222, 6.594, 6.75], [1.783, 3.458, 13.793], [8.174, 3.52, 10.941], [10.227, 4.294, 7.406], [6.672, 10.283, 8.783], [6.573, 10.399, 12.142], [4.406, 5.264, 17.986], [5.058, 1.201, 6.403], [4.25, 4.042, 15.783], [3.952, 9.093, 6.005], [9.969, 0.172, 9.913], [4.401, 7.62, 5.469], [2.312, 8.982, 6.046], [0.42, 6.954, 7.183], [4.631, 6.945, 11.156], [8.428, 6.353, 7.682], [4.353, 3.109, 9.798], [5.656, 6.439, 7.492], [6.566, 10.339, 13.743], [4.059, 3.789, 8.344], [3.441, 0.756, 11.5], [3.405, 1.885, 10.318], [7.285, 3.258, 9.623], [4.502, 2.638, 5.953], [7.608, 0.792, 7.884], [0.862, 3.185, 7.881], [8.03, 2.126, 8.756], [5.649, 8.007, 10.52], [0.738, 7.81, 11.181], [0.935, 4.983, 10.31], [9.959, 5.845, 7.922], [2.048, 3.235, 6.781], [0.015, 9.907, 12.296], [10.395, 0.1, 8.318], [6.753, 7.222, 9.61], [1.39, 3.783, 9.308], [3.802, 5.15, 6.148], [4.698, 9.177, 9.901], [5.067, 0.505, 11.777], [8.996, 0.065, 7.455], [3.759, 5.538, 13.133], [8.982, 4.481, 12.023], [0.916, 9.347, 8.056], [1.173, 1.98, 13.358], [5.861, 2.558, 9.935], [0.092, 4.553, 11.603], [6.688, 1.162, 6.568], [2.264, 5.73, 10.851], [2.917, 7.122, 7.664], [5.856, 3.195, 17.832], [0.71, 0.503, 21.081], [9.39, 2.503, 20.537], [3.912, 7.837, 19.794], [6.714, 0.229, 25.594], [7.286, 7.244, 17.269], [0.663, 4.434, 17.083], [8.643, 6.005, 23.954], [4.033, 2.615, 21.328], [5.507, 9.806, 19.506], [9.908, 3.965, 23.212], [9.243, 7.016, 17.757], [0.522, 8.345, 17.723], [2.298, 6.815, 20.586], [1.734, 6.818, 18.502], [6.883, 10.332, 20.888], [5.4, 6.687, 20.883], [0.105, 2.286, 22.173], [5.241, 5.805, 24.463], [9.147, 7.567, 21.752], [5.529, 2.327, 22.673], [6.498, 8.365, 21.593], [3.554, 9.396, 24.422], [3.47, 9.901, 19.726], [10.245, 5.906, 22.61], [7.58, 7.583, 23.247], [6.579, 1.995, 20.867], [2.68, 6.47, 15.748], [3.608, 10.403, 21.581], [6.626, 4.806, 25.437], [1.336, 3.418, 20.974], [0.346, 7.506, 23.717], [5.474, 9.848, 24.403], [0.376, 3.67, 19.14], [1.342, 8.246, 21.406], [7.387, 2.672, 23.504], [6.176, 6.069, 22.679], [3.762, 7.205, 22.219], [8.448, 5.213, 21.224], [1.965, 2.468, 23.338], [9.926, 10.069, 17.154], [2.718, 0.54, 23.166], [6.039, 7.876, 24.574], [9.302, 7.79, 13.411], [9.07, 6.701, 19.822], [3.506, 5.104, 20.658], [6.359, 0.261, 22.786], [4.599, 4.092, 23.44], [6.002, 2.468, 14.094], [3.487, 6.536, 24.965], [2.835, 4.024, 22.345], [0.355, 5.806, 20.459], [2.418, 5.392, 17.317], [8.522, 9.262, 23.865], [9.866, 0.797, 23.309], [0.434, 8.246, 15.659], [8.878, 2.392, 25.543], [5.899, 4.637, 20.237], [1.814, 5.631, 22.931], [4.434, 1.282, 23.99], [7.727, 3.731, 20.201], [7.057, 6.975, 19.306], [8.156, 0.921, 24.424], [3.961, 1.261, 18.839], [10.255, 9.309, 22.453], [8.28, 4.048, 24.638], [8.793, 10.207, 21.147], [7.797, 0.38, 18.923], [1.96, 9.673, 18.341], [2.437, 7.664, 23.721], [1.432, 9.595, 23.47], [4.314, 3.396, 19.47], [9.86, 0.287, 19.458], [5.927, 8.792, 17.123], [6.064, 0.295, 17.714], [0.094, 1.88, 12.053], [2.166, 1.394, 16.843], [8.004, 8.227, 15.69], [6.58, 5.484, 16.447], [4.054, 3.481, 13.817], [4.182, 8.289, 14.864], [8.92, 4.438, 18.745], [9.999, 8.704, 19.435], [2.706, 1.364, 12.841], [0.144, 1.873, 18.372], [2.498, 3.605, 18.573], [9.135, 7.847, 11.462], [8.917, 3.306, 15.991], [0.849, 6.13, 14.049], [4.738, 0.554, 15.522], [6.548, 8.82, 11.633], [8.956, 4.179, 13.565], [9.426, 9.528, 15.165]]}, "structure_after_r2SCAN": {"cell_angstrom": [10.5, 10.5, 31.0], "elements": "Si O O Si Si Si Si O O Si Si O Si O O O O O O Si O O Si O O O O Si O Si O Si O O O O O O Si O O O Si O Si O Si Si O Si O Si Si O O Si O O O O O O O Si O Si O O O O O O O O O O Hf O O O O O O Hf Hf O Hf Hf Hf Hf O Hf O O Hf Hf Hf O O O O O O Hf Hf O O O O O O O Hf O O Hf O O O O O Hf O Hf O O O O O O O Hf O Hf O Hf Hf O O O Hf O Hf Hf O Po O Ba O O Po Ba O O O O O Po Ba Ba O O O Po", "tags": "11100111110010101000110110011010100010101011100001110010100110110111010111121121121111111211121121112122112111212211122121112212122112112111221111111111111111111111", "positions_angstrom": [[5.869, 1.383, 14.682], [4.277, 4.203, 10.924], [1.984, 8.452, 13.27], [3.596, 3.694, 6.797], [5.059, 10.08, 8.617], [4.785, 4.736, 17.224], [3.669, 5.552, 11.583], [7.942, 0.414, 11.61], [0.641, 0.754, 14.544], [1.304, 8.99, 11.969], [6.963, 6.134, 8.384], [6.933, 4.547, 8.675], [9.605, 0.566, 11.448], [4.485, 0.013, 5.406], [6.717, 1.454, 16.059], [4.47, 0.942, 7.92], [2.342, 9.957, 11.096], [0.477, 1.61, 8.064], [4.698, 9.013, 7.469], [1.615, 8.083, 7.256], [8.347, 5.909, 11.419], [10.372, 5.895, 9.471], [4.222, 6.594, 6.75], [1.453, 3.241, 14.067], [8.082, 3.468, 10.961], [10.227, 4.294, 7.406], [6.672, 10.283, 8.783], [6.435, 10.411, 12.161], [3.599, 5.318, 18.141], [5.058, 1.201, 6.403], [3.99, 3.918, 16.012], [3.952, 9.093, 6.005], [9.931, 0.184, 9.891], [4.401, 7.62, 5.469], [2.312, 8.982, 6.046], [0.42, 6.954, 7.183], [4.582, 6.844, 11.18], [8.428, 6.353, 7.682], [4.307, 3.064, 9.784], [5.656, 6.439, 7.492], [6.536, 10.671, 13.754], [4.059, 3.789, 8.344], [3.307, 0.732, 11.438], [3.362, 1.796, 10.198], [7.24, 3.241, 9.614], [4.502, 2.638, 5.953], [7.608, 0.792, 7.884], [0.862, 3.185, 7.881], [8.03, 2.126, 8.756], [5.563, 7.961, 10.578], [0.594, 7.767, 11.122], [0.893, 4.955, 10.334], [9.959, 5.845, 7.922], [2.048, 3.235, 6.781], [-0.164, 9.82, 12.218], [10.395, 0.1, 8.318], [6.694, 7.219, 9.626], [1.39, 3.783, 9.308], [3.802, 5.15, 6.148], [4.672, 9.156, 9.89], [4.923, 0.479, 11.782], [8.996, 0.065, 7.455], [3.6, 5.319, 13.17], [8.891, 4.463, 12.001], [0.916, 9.347, 8.056], [1.023, 1.801, 13.412], [5.824, 2.52, 9.886], [0.01, 4.47, 11.581], [6.688, 1.162, 6.568], [2.202, 5.697, 10.901], [2.917, 7.122, 7.664], [5.472, 3.6, 18.202], [-0.262, 0.841, 21.258], [8.359, 2.784, 20.666], [2.986, 8.178, 19.936], [5.688, 0.526, 25.704], [6.581, 7.626, 17.244], [-0.129, 4.707, 17.104], [7.618, 6.302, 24.064], [2.969, 2.888, 21.487], [4.648, 10.159, 19.427], [8.882, 4.262, 23.322], [8.462, 7.364, 17.888], [-0.3, 8.701, 17.864], [1.327, 7.131, 20.711], [0.913, 7.166, 18.592], [5.871, 10.63, 20.999], [4.394, 6.941, 21.036], [-0.939, 2.614, 22.344], [4.215, 6.102, 24.573], [8.153, 7.847, 21.841], [4.506, 2.628, 22.802], [5.501, 8.652, 21.657], [2.528, 9.694, 24.532], [2.655, 10.237, 19.773], [9.231, 6.204, 22.727], [6.554, 7.88, 23.357], [5.509, 2.273, 20.925], [2.219, 6.399, 15.916], [2.615, 10.701, 21.646], [5.6, 5.104, 25.547], [0.297, 3.722, 21.141], [-0.68, 7.803, 23.828], [4.448, 10.145, 24.513], [-0.573, 4.024, 19.326], [0.324, 8.499, 21.557], [6.362, 2.969, 23.614], [5.19, 6.365, 22.805], [2.776, 7.471, 22.35], [7.435, 5.507, 21.178], [0.94, 2.765, 23.448], [9.257, 10.28, 16.912], [1.692, 0.837, 23.276], [5.013, 8.173, 24.684], [9.142, 7.686, 13.37], [8.095, 6.975, 19.929], [2.517, 5.414, 20.789], [5.333, 0.558, 22.896], [3.574, 4.389, 23.55], [5.907, 2.824, 13.904], [2.461, 6.834, 25.075], [1.813, 4.335, 22.483], [-0.577, 6.09, 20.483], [1.577, 5.637, 17.554], [7.496, 9.56, 23.975], [8.84, 1.094, 23.419], [-0.012, 8.204, 15.784], [7.852, 2.689, 25.653], [4.919, 4.908, 20.472], [0.788, 5.928, 23.041], [3.408, 1.58, 24.1], [6.687, 3.96, 20.132], [6.172, 7.303, 19.235], [7.13, 1.218, 24.534], [3.113, 1.69, 18.892], [9.226, 9.586, 22.621], [7.254, 4.345, 24.748], [7.769, 10.512, 21.276], [6.93, 0.792, 18.993], [1.28, 9.967, 18.28], [1.411, 7.961, 23.831], [0.406, 9.892, 23.58], [3.375, 3.633, 19.68], [8.947, 0.692, 19.719], [5.362, 9.287, 16.975], [5.367, 0.744, 17.739], [-0.135, 1.816, 12.158], [1.148, 1.837, 16.987], [7.499, 8.289, 15.557], [5.822, 5.829, 16.625], [3.813, 3.307, 14.095], [2.95, 8.821, 15.561], [8.062, 4.736, 18.794], [9.15, 9.178, 19.494], [2.534, 1.454, 12.666], [-0.773, 2.187, 18.539], [1.532, 3.922, 18.797], [9.021, 7.807, 11.444], [8.049, 3.977, 16.117], [0.627, 5.966, 14.059], [4.247, 1.223, 14.953], [6.403, 8.805, 11.73], [8.814, 4.273, 13.555], [9.043, 9.447, 15.035]]}, "run_times": ["melt and quench of 2 cells with the learned potential PET-MAD, 64 runs (164 atoms): 2,503 to 6,316 s each on 4 vCPUs (AMD EPYC, Intel Xeon).", "r²SCAN relaxation, 127 runs (164 atoms): 469 to 2,619 s each on 16 vCPUs (AMD EPYC, Intel Xeon).", "HSE06 single point, 4 runs (164 atoms): 750 to 1,124 s each on 16 vCPUs (AMD EPYC, Intel Xeon)."]}